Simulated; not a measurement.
{"material": "amorphous SiO₂/largely crystalline HfO₂ with an oxide layer of 75% Nb and 25% Sn", "family": "dipole layers between amorphous silica and largely crystalline hafnia", "design": {"dopant": "Nb", "codopant": "Sn", "share": 25}, "added_cations_1e14_per_cm2": {"Nb": 5.44, "Sn": 1.81}, "method": "Learned potentials made this structure. NEP89 quenched the two films, and PET-MAD relaxed them, and then, with every mass set to 25 u, melted the middle of the stack at 5000 K, held it at 3200 K for 4.5 ps, cooled it to 1400 K in 9 ps and then to 100 K, and relaxed it. r²SCAN at 500 eV (PAW, Γ point, dipole correction) then relaxed it for up to 12 steps, towards 0.12 eV/Å. Atoms tagged 0 stayed where the potentials put them, and those tagged 2 moved as one body. The undoped stacks' and crystalline oxides' values were calculated beforehand in the DFT code, with the same PAW files. A threshold shift is the vacuum step of a blank, which is the same stack with a layer of HfO₂, less this stack's.", "check_against_measurements": "This method missed its check: for six elements, differences between mean shifts were 0.32 V off, where 0.25 was allowed and predicting no change gives 0.44. That supports a large change's direction, and not its size. The other quantities are unchecked. No measured shift was compared for Nb. No measured shift was compared for Sn.", "limits": "There is no silicon channel, gate metal or fixed charge, and the layer was put at the interface by hand. The potentials have no explicit long-range electrostatics. PET-MAD's energies favour large dipoles more than r²SCAN's do, so it probably exaggerates differences between layers. The slab's free faces can set its gap. The melt's height is fixed by an assumed volume for each oxide, which the added thickness mostly repeats.", "note": "This is one small glass. Its step scatters from glass to glass by 0.6 to 1.2 V, depending on the layer, so only the mean of many is a prediction. A state's shares are as the DFT code divides it among the atoms, and another division would give other shares.", "zero_of_the_shifts": "The blank only adds HfO₂ to HfO₂, which should shift nothing, yet its vacuum step lies 0.26 ± 0.05 V from that of the stack with no layer, for an unknown cause. So the zero of these shifts is unsure by about that much, and those from the blank were mostly more negative than the measured ones. This layer's mean shift is negative from the blank and positive from the stack with no layer, so the calculation doesn't show which way it moves a threshold.", "threshold_shift_of_all_cells_V": {"mean": -0.261, "standard_error": 0.077, "cells": 123, "mean_from_the_stack_with_no_layer": 0.012}, "r2SCAN": {"vacuum_step_hafnia_less_silica_eV": -0.674, "slab_gap_eV": 2.798, "highest_filled_state_shares": {"Si": 0.0, "O": 0.95, "Hf": 0.05, "Nb": 0.0, "Sn": 0.0}, "lowest_empty_state_shares": {"Si": 0.01, "O": 0.32, "Hf": 0.01, "Nb": 0.64, "Sn": 0.02}, "threshold_shift_V": -1.243, "largest_force_left_eV_per_angstrom": 0.101, "dopants": {"Nb": {"effective_coordination_number": 5.04, "oxygen_bond_angstrom": 1.949, "share_of_its_oxygens_on_Si": 0.21, "share_of_its_oxygens_on_Hf": 0.64}, "Sn": {"effective_coordination_number": 5.95, "oxygen_bond_angstrom": 2.088, "share_of_its_oxygens_on_Si": 0.09, "share_of_its_oxygens_on_Hf": 0.64}}, "Si_O_Si_bridges": 44, "oxygens_on_one_Si": 8, "O_O_bonds": 0}, "structure_from_the_learned_potentials": {"cell_angstrom": [10.5, 10.5, 29.0], "elements": "Si Si O O Si O Si O O O O O Si O O O Si O O O O Si O O Si O O O O O Si O O O O O O Si O O Si O O O Si O O O O O O Si O Si O O O Si O Si Si O Si Si Si Si Si O Si O Si O O O O Hf O Hf O O Hf O O Hf Hf Hf O Hf Hf O Hf O O O O O O O O Hf Hf O O O Hf Hf O Hf O O O O O Hf O O Hf Hf O O O Hf O O O O O Hf O O O Hf Hf O O O O Hf Hf Hf O O O O Nb O Nb Nb O O Sn Nb O Nb O O O O O Nb O O O O O O O O O O Sn", "tags": "111011001010100101001111001110011000111011100111001000000111101000000110222122221111121121111222212122212212221121122211112111211122212211212121111111111111111111111111111", "positions_angstrom": [[8.892, 7.677, 11.387], [4.818, 8.008, 15.183], [9.39, 7.794, 9.817], [8.092, 8.083, 7.546], [9.361, 2.354, 9.091], [7.127, 5.763, 18.227], [3.524, 4.917, 7.572], [3.116, 3.634, 6.627], [1.772, 10.126, 9.666], [4.098, 6.416, 5.08], [2.413, 3.874, 11.895], [0.769, 2.7, 5.651], [1.524, 1.245, 9.408], [2.774, 8.664, 6.05], [2.64, 6.227, 7.213], [7.909, 1.632, 9.22], [5.498, 5.743, 5.712], [9.392, 3.351, 10.368], [1.29, 6.825, 5.124], [4.812, 10.078, 5.644], [3.629, 8.02, 9.714], [2.637, 4.991, 10.695], [7.975, 6.352, 11.242], [4.305, 10.41, 10.508], [6.309, 0.128, 5.838], [5.06, 5.32, 7.219], [6.153, 8.381, 14.136], [3.738, 6.019, 11.309], [3.166, 4.651, 9.172], [6.863, 2.955, 7.281], [2.055, 2.389, 6.607], [5.189, 1.972, 9.073], [1.156, 5.808, 13.959], [10.346, 6.828, 7.465], [1.585, 2.335, 8.165], [8.13, 5.674, 8.559], [2.735, 1.909, 10.277], [6.068, 1.691, 12.709], [5.009, 2.224, 11.615], [6.619, 6.899, 5.656], [8.273, 3.551, 11.546], [10.428, 1.247, 9.606], [7.035, 4.192, 10.654], [3.594, 10.123, 8.079], [2.75, 7.057, 5.819], [5.824, 6.45, 9.749], [3.992, 9.378, 15.186], [6.094, 0.078, 12.608], [6.418, 1.572, 5.079], [9.166, 7.465, 5.224], [7.538, 2.365, 12.398], [3.431, 10.082, 6.473], [10.021, 4.987, 5.714], [7.791, 7.989, 5.939], [2.642, 0.963, 6.109], [6.151, 4.342, 5.105], [6.517, 0.387, 7.423], [4.658, 7.155, 10.642], [7.857, 8.811, 11.971], [3.302, 9.579, 9.547], [4.308, 1.536, 10.369], [9.66, 3.036, 7.634], [7.218, 5.653, 9.978], [9.029, 7.041, 8.385], [10.364, 6.546, 5.854], [6.956, 3.012, 5.648], [6.589, 1.735, 8.309], [8.534, 3.008, 5.252], [9.867, 3.431, 6.059], [9.296, 4.36, 12.564], [6.367, 8.997, 12.597], [7.341, 9.453, 5.386], [6.157, 7.529, 23.915], [8.55, 9.278, 21.908], [3.35, 0.528, 23.862], [8.468, 5.782, 19.814], [5.828, 2.279, 22.104], [9.966, 0.525, 22.393], [6.157, 0.529, 23.915], [3.3, 9.28, 21.906], [7.499, 9.142, 16.056], [6.302, 3.422, 16.251], [7.543, 0.39, 14.897], [3.084, 2.278, 19.714], [5.562, 0.688, 18.486], [7.301, 9.278, 23.492], [2.116, 8.812, 17.736], [8.269, 2.19, 19.84], [4.715, 7.529, 22.388], [7.23, 4.012, 20.055], [3.201, 5.811, 19.777], [4.517, 4.041, 20.193], [6.967, 2.303, 18.254], [5.828, 5.778, 22.103], [3.299, 2.28, 21.906], [0.908, 0.525, 23.918], [3.299, 5.782, 21.906], [4.479, 7.471, 20.209], [8.598, 4.03, 23.867], [0.547, 4.045, 18.625], [2.053, 5.776, 23.493], [6.157, 4.03, 23.917], [0.578, 9.277, 22.105], [3.48, 0.269, 17.933], [7.302, 5.778, 23.493], [2.053, 2.276, 23.493], [3.628, 4.157, 15.714], [7.302, 2.278, 23.494], [0.907, 4.027, 23.921], [3.348, 4.028, 23.861], [7.145, 0.365, 19.855], [4.436, 0.693, 20.234], [8.549, 2.28, 21.909], [3.198, 9.324, 19.576], [8.026, 0.242, 17.29], [3.349, 7.529, 23.864], [9.965, 7.526, 22.393], [4.716, 4.03, 22.389], [9.74, 4.07, 20.256], [5.575, 0.919, 16.439], [1.866, 0.384, 19.952], [2.554, 10.184, 16.242], [0.577, 5.776, 22.106], [9.95, 5.827, 18.352], [4.428, 2.625, 18.088], [9.653, 7.506, 20.272], [0.577, 2.277, 22.108], [5.889, 4.108, 18.546], [1.98, 4.098, 20.036], [0.847, 2.917, 13.752], [0.909, 7.526, 23.918], [2.054, 9.275, 23.492], [9.965, 4.026, 22.394], [9.286, 2.432, 15.598], [8.598, 7.529, 23.868], [8.598, 0.527, 23.866], [2.751, 1.657, 15.537], [8.458, 9.202, 19.745], [4.717, 0.53, 22.39], [0.398, 0.659, 18.586], [5.828, 9.279, 22.102], [9.634, 0.531, 20.236], [8.549, 5.781, 21.908], [5.844, 7.86, 16.454], [4.601, 2.574, 15.779], [5.382, 2.221, 14.083], [0.172, 7.777, 14.424], [0.724, 4.568, 12.611], [2.039, 5.677, 17.996], [1.655, 2.328, 18.288], [0.65, 7.477, 18.321], [5.943, 7.389, 18.638], [1.241, 9.179, 14.569], [7.606, 1.723, 16.179], [0.63, 0.615, 16.466], [1.982, 7.529, 19.874], [7.632, 8.416, 17.986], [0.798, 6.998, 16.136], [7.1, 7.47, 20.155], [0.732, 2.383, 15.533], [5.303, 8.122, 11.75], [0.914, 4.026, 16.372], [9.054, 8.261, 15.214], [1.081, 5.54, 10.92], [3.785, 6.79, 15.072], [9.691, 2.363, 18.384], [10.044, 7.577, 12.538], [10.109, 9.232, 18.429], [4.672, 5.869, 18.288], [5.17, 9.17, 18.629], [2.342, 5.652, 15.94]]}, "structure_after_r2SCAN": {"cell_angstrom": [10.5, 10.5, 29.0], "elements": "Si Si O O Si O Si O O O O O Si O O O Si O O O O Si O O Si O O O O O Si O O O O O O Si O O Si O O O Si O O O O O O Si O Si O O O Si O Si Si O Si Si Si Si Si O Si O Si O O O O Hf O Hf O O Hf O O Hf Hf Hf O Hf Hf O Hf O O O O O O O O Hf Hf O O O Hf Hf O Hf O O O O O Hf O O Hf Hf O O O Hf O O O O O Hf O O O Hf Hf O O O O Hf Hf Hf O O O O Nb O Nb Nb O O Sn Nb O Nb O O O O O Nb O O O O O O O O O O Sn", "tags": "111011001010100101001111001110011000111011100111001000000111101000000110222122221111121121111222212122212212221121122211112111211122212211212121111111111111111111111111111", "positions_angstrom": [[8.996, 7.735, 11.32], [5.084, 8.157, 15.004], [9.48, 7.811, 9.757], [8.092, 8.083, 7.546], [9.356, 2.398, 9.097], [7.452, 5.98, 17.968], [3.524, 4.917, 7.572], [3.116, 3.634, 6.627], [1.767, 10.178, 9.677], [4.098, 6.416, 5.08], [2.511, 3.974, 11.84], [0.769, 2.7, 5.651], [1.52, 1.295, 9.442], [2.774, 8.664, 6.05], [2.64, 6.227, 7.213], [7.905, 1.668, 9.233], [5.498, 5.743, 5.712], [9.412, 3.494, 10.28], [1.29, 6.825, 5.124], [4.812, 10.078, 5.644], [3.634, 8.072, 9.726], [2.747, 5.083, 10.664], [7.996, 6.464, 11.207], [4.295, 10.466, 10.511], [6.309, 0.128, 5.838], [5.06, 5.32, 7.219], [6.407, 8.503, 13.966], [3.855, 6.091, 11.297], [3.246, 4.661, 9.166], [6.863, 2.955, 7.281], [2.055, 2.389, 6.607], [5.169, 1.977, 9.027], [1.379, 5.965, 13.836], [10.346, 6.828, 7.465], [1.585, 2.335, 8.165], [8.13, 5.674, 8.559], [2.739, 1.962, 10.295], [6.205, 1.78, 12.59], [5.088, 2.304, 11.545], [6.619, 6.899, 5.656], [8.354, 3.675, 11.508], [10.43, 1.327, 9.674], [7.055, 4.29, 10.691], [3.594, 10.123, 8.079], [2.75, 7.057, 5.819], [5.856, 6.526, 9.672], [4.266, 9.529, 14.971], [6.222, 0.179, 12.442], [6.418, 1.572, 5.079], [9.166, 7.465, 5.224], [7.68, 2.431, 12.299], [3.431, 10.082, 6.473], [10.021, 4.987, 5.714], [7.791, 7.989, 5.939], [2.642, 0.963, 6.109], [6.151, 4.342, 5.105], [6.517, 0.387, 7.423], [4.729, 7.242, 10.598], [8.026, 8.946, 11.823], [3.294, 9.626, 9.558], [4.313, 1.587, 10.358], [9.66, 3.036, 7.634], [7.227, 5.724, 9.972], [9.029, 7.041, 8.385], [10.364, 6.546, 5.854], [6.956, 3.012, 5.648], [6.589, 1.735, 8.309], [8.534, 3.008, 5.252], [9.867, 3.431, 6.059], [9.395, 4.476, 12.506], [6.536, 9.113, 12.433], [7.341, 9.453, 5.386], [6.504, 7.726, 23.648], [8.896, 9.475, 21.641], [3.697, 0.725, 23.596], [8.789, 5.973, 19.551], [6.175, 2.476, 21.837], [10.313, 0.722, 22.126], [6.504, 0.726, 23.649], [3.647, 9.476, 21.639], [7.752, 9.374, 15.824], [6.568, 3.621, 16.044], [7.791, 0.589, 14.621], [3.394, 2.458, 19.451], [5.884, 0.868, 18.257], [7.648, 9.475, 23.226], [2.426, 9.006, 17.519], [8.603, 2.391, 19.579], [5.062, 7.725, 22.122], [7.57, 4.212, 19.77], [3.546, 5.982, 19.521], [4.861, 4.232, 19.914], [7.285, 2.484, 18.007], [6.175, 5.975, 21.836], [3.646, 2.476, 21.639], [1.255, 0.722, 23.652], [3.646, 5.978, 21.64], [4.836, 7.639, 19.953], [8.945, 4.226, 23.6], [0.869, 4.242, 18.386], [2.4, 5.972, 23.227], [6.504, 4.226, 23.65], [0.925, 9.474, 21.839], [3.769, 0.485, 17.689], [7.649, 5.974, 23.227], [2.4, 2.473, 23.227], [3.872, 4.338, 15.515], [7.649, 2.474, 23.227], [1.254, 4.223, 23.655], [3.695, 4.225, 23.595], [7.484, 0.549, 19.588], [4.761, 0.909, 19.981], [8.896, 2.476, 21.642], [3.509, 9.518, 19.341], [8.416, 0.467, 17.0], [3.696, 7.726, 23.598], [10.312, 7.723, 22.127], [5.063, 4.226, 22.122], [10.07, 4.262, 19.999], [5.894, 1.066, 16.236], [2.188, 0.597, 19.712], [2.835, 10.357, 16.014], [0.924, 5.973, 21.84], [10.266, 6.013, 18.098], [4.729, 2.823, 17.821], [10.019, 7.695, 19.986], [0.924, 2.474, 21.842], [6.232, 4.314, 18.26], [2.314, 4.275, 19.78], [1.038, 3.061, 13.613], [1.256, 7.723, 23.652], [2.401, 9.472, 23.226], [10.312, 4.223, 22.128], [9.576, 2.606, 15.402], [8.945, 7.726, 23.601], [8.945, 0.724, 23.599], [3.016, 1.83, 15.315], [8.78, 9.404, 19.497], [5.064, 0.727, 22.124], [0.711, 0.852, 18.35], [6.174, 9.476, 21.836], [9.959, 0.734, 19.981], [8.896, 5.977, 21.642], [6.106, 8.038, 16.274], [4.84, 2.767, 15.654], [5.598, 2.343, 13.97], [0.41, 7.942, 14.258], [0.83, 4.709, 12.529], [2.358, 5.87, 17.763], [1.972, 2.521, 17.992], [0.952, 7.676, 18.138], [6.248, 7.59, 18.401], [1.492, 9.336, 14.287], [7.887, 1.914, 15.916], [0.911, 0.762, 16.246], [2.33, 7.719, 19.644], [7.902, 8.678, 17.749], [1.075, 7.224, 15.966], [7.453, 7.67, 19.9], [1.027, 2.554, 15.389], [5.448, 8.225, 11.638], [1.172, 4.249, 16.154], [9.308, 8.486, 15.027], [1.199, 5.649, 10.841], [4.051, 6.942, 14.878], [10.023, 2.564, 18.134], [10.173, 7.592, 12.426], [10.423, 9.434, 18.185], [4.993, 6.062, 18.02], [5.446, 9.37, 18.4], [2.584, 5.84, 15.72]]}, "run_times": ["melt and quench of 2 cells with the learned potential PET-MAD, 64 runs (171 atoms): 3,361 to 6,929 s each on 4 vCPUs (AMD EPYC, Intel Xeon).", "r²SCAN relaxation, 128 runs (171 atoms): 155 to 892 s each on 16 vCPUs (AMD EPYC, Intel Xeon).", "HSE06 single point, 4 runs (171 atoms): 633 to 824 s each on 16 vCPUs (AMD EPYC, Intel Xeon)."]}